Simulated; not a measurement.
{"formula": "Cd2ZrF8", "space_group": "I-42m", "property": "effective masses", "method": {"name": "r²SCAN without spin–orbit coupling or phonons, as the bare bands' conductivity masses, averaged over each edge's carriers at 300 K", "program": "The DFT code and BoltzTraP2 26.3.1", "known_error": "We have no test on bands as narrow as its holes', whose masses depend strongly on the functional, and whose real carriers often hop as small polarons, while in our tests the electrons' masses of 12 semiconductors were 8% off HSE06's."}, "notes": ["A carrier's mass is the harmonic mean over directions.", "The distance to the next band is the least at one k-point, among the states within 0.1 eV of the edge.", "Coordinates of k are in the reciprocal axes of the conventional cell.", "The remaining notes are on the crystal's structure and ground state.", "The gap of a halide in r²SCAN is typically 25 to 35% too narrow, by our tests."], "structure": {"cell": {"a": 5.142, "c": 11.168}, "sites": [["Cd", "4e", 0, 0, 0.326], ["Zr", "2a", 0, 0, 0], ["F", "8i", 0.18, 0.18, 0.1637], ["F", "8i", 0.2364, 0.2364, 0.444]], "relaxed_in": "r²SCAN", "starting_structure": "a calculated one, made by putting other elements into a structure from the Materials Project or the Crystallography Open Database and relaxing it with the learned potential PET-OMat"}, "values": {"electron_mass_mₑ": 0.59, "electron_masses_by_direction_mₑ": {"in the ab plane": 0.6, "along c": 0.58}, "electron_density_of_states_mass_mₑ": 0.58, "effective_density_of_conduction_states_at_300_K_per_cm3": 1.1e+19, "conduction_bottom_at": "Γ", "distance_to_the_next_conduction_band_eV": 1.5, "hole_mass_mₑ": 3.4, "hole_masses_by_direction_mₑ": {"in the ab plane": 3.0, "along c": 4.9}, "hole_density_of_states_mass_mₑ": 11, "effective_density_of_valence_states_at_300_K_per_cm3": 8.6e+20, "valence_top_at": "zone-boundary point k = (0.5, 0, 0.5)", "distance_to_the_next_valence_band_eV": 0.05}, "ground_state": {"method": "r²SCAN", "program": "dft", "energy_above_hull_meV_per_atom": 15, "magnetic_order": "none"}, "run_times": {"this_property": ["r²SCAN single point with band energies (11 atoms, 75 k-points, bands at 48 k-points): 13 s on 4 vCPUs (Intel Xeon).", "r²SCAN single point with band energies, 4 runs (11 atoms, 75 k-points): from 16 s to 25 s (both of those: bands at 320 k-points) on 16 vCPUs (Intel Xeon), summing to 79 s.", "BoltzTraP2, band interpolation and Boltzmann transport (11 atoms, 4 bands, 407 irreducible k-points): 4 s on 4 vCPUs (AMD EPYC).", "Together these used 22 vCPU-minutes."]}}